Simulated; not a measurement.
{"formula": "Ta2MnFe3", "space_group": "R-3m", "property": "relaxed structure and formation energy", "method": {"name": "r²SCAN", "program": "dft", "known_error": "On magnetic metals in our tests, it missed measured formation enthalpies by 0.08 eV per atom and volumes by 2% on average. Its competing phases and elements may have used any of our builds. Put on one zero, their energies agreed within 0.13 meV per atom in nine of ten, but about one magnetic run in fifty ended in another state."}, "notes": ["A learned potential took the relaxation's first steps, and DFT finished it. No distortion of lower symmetry was looked for, except any that an order of spins or orbitals brings, so the crystal may be unstable against one.", "The values with spin–orbit coupling rest on a further run, with no atom moved and the spins started along c. All the others leave it out.", "The hull is built from a list of measured and predicted phases of these elements, in the same method. Most of those were relaxed by a learned potential and then loosely by DFT, which in a few left the potential's cell as it was.", "In our tests the cohesive energies of 22 transition metals missed by 0.4 eV per atom on average, and a compound carries its elements' errors in proportion.", "The states at the Fermi level are averaged over about 0.1 eV.", "The formation energy is relative to bcc Ta, antiferromagnetic δ-Mn (lower in r²SCAN than its usual form) and ferromagnetic bcc Fe.", "r²SCAN puts the magnetic metals Cr, Fe and Co too low in energy beside many of their compounds, so one that has been made can seem unstable, most of all where that element is among its competing phases. In our tests, the formation energies of CoSb, Co₂P, Zr₂Co, HfCo₂, FeGe, FeSi and Cr₃Si lay about 0.1 to 0.2 eV per atom above measured ones, but those of Pt's alloys with Cr or Fe (CrPt₃, FePt, FePt₃ and Fe₃Pt) lay about as far below.", "r²SCAN can give a metal moments that are too large, or that the real one lacks, and can choose the wrong order."], "values": {"formation_energy_eV_per_atom": -0.089, "energy_above_hull_meV_per_atom": 18, "cohesive_energy_eV_per_atom": 5.61, "band_gap_eV": 0.0, "states_at_fermi_level_per_eV_per_atom": 0.73, "unenhanced_sommerfeld_coefficient_mJ_per_K2_per_mol_of_atoms": 1.73, "density_g_per_cm3": 12.04, "volume_Å3_per_atom": 13.43, "magnetic_order": "ferromagnetic", "kind_of_order_is_decided_in_this_method": true, "net_moment_μB_per_formula_unit": 7.57, "formation_energy_with_spin_orbit_eV_per_atom": -0.094, "band_gap_with_spin_orbit_eV": 0.0, "states_at_fermi_level_with_spin_orbit_per_eV_per_atom": 0.74, "dimensions_of_bonding": 3, "is_polar": false, "nearest_neighbours_Å": {"Fe–Fe": 2.41, "Mn–Fe": 2.44, "Ta–Mn": 2.83}, "neighbours": {"Ta": "3 Mn at 2.83 Å, 9 Fe (6 at 2.84 and 3 at 2.86 Å) and 4 Ta (3 at 2.96 and 1 at 2.99 Å)", "Mn": "6 Fe at 2.44 Å and 6 Ta at 2.83 Å [icosahedron]", "Fe": "4 Fe at 2.41 Å, 2 Mn at 2.44 Å and 6 Ta (4 at 2.84 and 2 at 2.86 Å) [icosahedron]"}, "lowest_mixture_of_other_formulas": [{"formula": "Ta3MnFe8", "space_group": "R3m", "share_of_atoms": 0.647, "formation_energy_eV_per_atom": -0.101, "structure_is_from": "Alexandria"}, {"formula": "TaMn", "space_group": "Pm-3m", "share_of_atoms": 0.226, "formation_energy_eV_per_atom": -0.131, "structure_is_by_analogy": true}, {"formula": "Ta6Fe7", "space_group": "R-3m", "share_of_atoms": 0.128, "formation_energy_eV_per_atom": -0.094, "structure_is_from": "the Materials Project"}], "energy_above_that_mixture_meV_per_atom": 18}, "structure": {"cell": {"a": 4.825, "c": 11.995}, "sites": [["Ta", "6c", 0, 0, 0.3754], ["Mn", "3a", 0, 0, 0], ["Fe", "9d", 0.5, 0, 0.5]], "relaxed_in": "r²SCAN", "before_relaxation": {"source": "a calculated one from the Alexandria database", "space_group": "R-3m", "cell": {"a": 4.82, "c": 11.878}, "sites": [["Ta", "6c", 0, 0, 0.3753], ["Mn", "3a", 0, 0, 0], ["Fe", "9d", 0.5, 0, 0.5]]}}, "notes_on_the_results": {"notes": ["Another structure of this formula, one from Alexandria in space group P6_3/mmc, lies 8 meV per atom above the crystal."]}, "run_times": {"relaxation_and_ground_state": ["The learned potential PET-OMat, first guess at the structure, which DFT may not use (6 atoms): 9 s on 4 vCPUs (AMD EPYC).", "r²SCAN single point, 3 runs (6 atoms, spin-polarised): from 14 s (5×5×5 k-mesh) to 32 s (8×8×8 k-mesh, light settings) on 4 vCPUs (AMD EPYC), summing to 69 s.", "r²SCAN relaxation, 4 runs (spin-polarised): from 13 s (6 atoms, 8×8×8 k-mesh, 6 steps) to 33 s (12 atoms, 240 k-points, 7 steps) on 16 vCPUs (AMD EPYC), summing to 82 s.", "r²SCAN single point, 10 runs: from 8 s (6 atoms, 8×8×8 k-mesh, light settings) to 57 s (6 atoms, 8×8×8 k-mesh, spin-polarised, light settings) on 4 vCPUs (AMD EPYC), summing to 3.9 min.", "r²SCAN single point, 6 runs (12 atoms, spin-polarised): from 9 s (500 k-points) to 39 s (256 k-points, light settings) on 16 vCPUs, summing to 1.9 min.", "r²SCAN single point with band energies (6 atoms, 10×10×10 k-mesh, bands at 288 k-points, spin-polarised): 8 s on 16 vCPUs (AMD EPYC).", "r²SCAN single point with density of states (6 atoms, 6×6×6 k-mesh, 12×12×12 k-mesh for the density of states, spin-polarised): 16 s on 4 vCPUs (AMD EPYC).", "r²SCAN+SOC single point with density of states (6 atoms, 6×6×6 k-mesh, 12×12×12 k-mesh for the density of states): 20 s on 16 vCPUs (Intel Xeon).", "Together these used 81 vCPU-minutes."]}}